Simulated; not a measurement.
{"formula": "LaY7O12", "space_group": "C2/c", "property": "vacancy", "of": {"defect": "Y vacancy", "site": ["Y", "4e", 0, 0.2235, 0.25], "charge": 0}, "method": {"name": "r²SCAN supercell, relaxed in a fixed cell", "program": "dft", "known_error": "In 25 pure metals the vacancy's energy was 0.3 eV from the measured one on average and up to 1.1 eV off, and five vacancies other than O's in compounds with a gap were 0.2 to 1.1 eV too low; no alloy or metallic compound was checked, and of magnetic compounds only two oxides, whose O vacancies were 0.3 and 0.9 eV too high."}, "notes": ["Those differ slightly, which adds to the error of any difference between the runs, and can by itself fail a check.", "It is in a supercell of 80 atoms that repeats every 10.7 Å.", "In the compound the chemical potential of Y is at most its element's, and wherever it is lower, the vacancy costs less by as much.", "Only the neutral defect was calculated, though in a crystal with a gap a charged one may cost less.", "An element's sites are numbered in the order in which the structure lists them.", "The remaining notes are on the crystal's structure and ground state.", "The gap in r²SCAN is typically 20 to 30% too narrow, by our tests."], "caution": "Some of these results are doubtful; see the notes after them.", "values": {"formation_energy_with_its_atom_put_in_its_element_eV": 13.54, "the_same_with_no_atom_moved_eV": 15.69, "element_as": "hcp Y (space group P6_3/mmc, ferromagnetic in r²SCAN, unlike the real metal; the moments lower that metal by about 40 meV per Y atom)", "change_of_net_moment_muB": 1.0}, "structure": {"cell": {"a": 15.083, "b": 10.706, "c": 10.697, "beta": 134.75}, "sites": [["La", "4a", 0, 0, 0], ["Y", "4b", 0, 0.5, 0], ["Y", "4e", 0, 0.2235, 0.25], ["Y", "4e", 0, 0.7151, 0.25], ["Y", "8f", 0.2194, 0.2513, 0.721], ["Y", "8f", 0.2463, 0.4982, 0.5269], ["O", "8f", 0.0967, 0.3718, 0.4577], ["O", "8f", 0.1067, 0.1333, 0.7555], ["O", "8f", 0.1278, 0.3584, 0.0296], ["O", "8f", 0.1333, 0.1453, 0.2381], ["O", "8f", 0.1407, 0.404, 0.7699], ["O", "8f", 0.1463, 0.107, 0.5146]], "relaxed_in": "r²SCAN", "starting_structure": "an ordered model of a disordered alloy, made by putting other elements into a structure from the Materials Project or the Crystallography Open Database and relaxing it with the learned potential PET-OMat"}, "ground_state": {"method": "r²SCAN", "program": "dft", "energy_above_hull_meV_per_atom": 13, "magnetic_order": "none"}, "notes_on_the_results": {"notes": ["Of the sites that DFT relaxed, the cheapest is Y2.", "Relaxing moves the nearest atoms: 6 O by between 0.25 Å inwards and 0.36 Å outwards. That counts only the distance from the site, and the whole move is up to 0.96 Å. The distances that shorten by 0.4 Å or more, to under 3.6 Å, are 1 O–O from 3.16 to 1.33 Å, 2 O–Y from 4.00 to 3.42 Å, 4 O–Y from 4.22 to 3.45 Å and 4 O–O from 3.49 to 3.04 Å.", "The crystal's gap in r²SCAN is 4.61 eV, and the vacancy leaves 1.0 empty states in it, about 1.2 eV above the valence band. Further empty levels lie down to about 0.2 eV under the conduction band, and its filled levels lie up to about 0.2 eV above the valence band.", "Many real oxides, nitrides and halides trap a hole on one or two anions beside a cation's vacancy, and a functional without exact exchange tends to spread it. So such a vacancy's empty levels may lie much deeper in the gap, and nothing here shows that it is a shallow acceptor.", "A learned potential (PET-OMat) gave DFT its first guesses. It also pushed the atoms around this vacancy to look for other minima, and the lowest that it reached in that way led DFT to the form that counts. Such a search can miss a still lower one. 12 further starting structures for DFT, on three of the sites, had a new bond between two of the vacancy's anions. Those gave no clearly lower form. Also relaxed: Y4 from a pushed guess, 0.02 eV higher (its largest move is O's 1.11 Å and its shortest new contact is O–O at 1.33 Å); Y5 from a pushed guess, 0.04 eV higher (its largest move is O's 1.11 Å and its shortest new contact is O–O at 1.33 Å); Y3 from a pushed guess, 0.12 eV higher (its largest move is O's 1.47 Å and its shortest new contact is O–O at 1.33 Å); Y5 from a starting structure with bonded anions, 0.63 eV higher; Y4 from a starting structure with bonded anions, 0.71 eV higher; Y2 from a starting structure with bonded anions, 0.74 eV higher; Y4 from a starting structure with bonded anions, 0.76 eV higher; Y2 from a starting structure with bonded anions, 0.89 eV higher; Y1 from a pushed guess, 0.93 eV higher; Y5 from a starting structure with bonded anions, 0.95 eV higher; Y5 from a starting structure with bonded anions, 1.03 eV higher; Y5 from its first guess, 1.10 eV higher; and 6 more."]}, "run_times": {"this_property": ["The learned potential PET-OMat, relaxations of a supercell with a vacancy (79 atoms, 5 defect positions): 2.3 min on 16 vCPUs (AMD EPYC).", "r²SCAN relaxation in a fixed cell, 53 runs (4 k-points): from 27 s (79 atoms, 5 steps) to 3.4 min (79 atoms, spin-polarised, 12 steps) on 16 vCPUs (AMD EPYC), summing to 59 min.", "r²SCAN single point, 69 runs: from 14 s (40 atoms, 32 k-points) to 2.1 min (79 atoms, 16 k-points, spin-polarised) on 16 vCPUs (AMD EPYC), summing to 47 min.", "r²SCAN single point (40 atoms, 2×2×2 k-mesh): 24 s on 4 vCPUs (AMD EPYC).", "r²SCAN single point, 2 runs (79 atoms, 4 k-points, spin-polarised): 99 s to 3.6 min each on 16 vCPUs.", "Together these used 30 vCPU-hours.", "Its runs, timed or not, include those on the perfect crystal, but not any shared ones behind its element's energy."]}}